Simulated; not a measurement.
{"formula": "GeSi3", "space_group": "P-4m2", "property": "point defect", "of": {"defect": "C on Ge's site"}, "method": {"name": "HSE06 supercell at one k-point, with the atoms relaxed from where r²SCAN left them after a search in PBEsol, and corrected for its size, with r²SCAN's changes of energy in a larger supercell of 96 atoms", "program": "VASP 6.6.1, with our DFT code for the band gap and the permittivities, and pydefect 0.10.1 for the correction", "known_error": "This sort of defect wasn't checked systematically, but donors' levels deeper than 0.1 eV were 0.3 eV from measured ones on average, and anion vacancies' 0.5 eV; those tests had no larger supercell and no relaxation in the hybrid."}, "notes": ["Charges from +2 to −2 were calculated, in a supercell of 48 atoms whose images lie 10.3 Å apart. There, at one mean-value k-point, away from Γ, VASP relaxed twelve defect structures with PBEsol, and then, with r²SCAN, the best at each charge that the defect held. A relaxation stops, often at its first step in the second functional, once it is predicted to gain under 4 meV more in the first or 8 meV in the second, and that gain is counted. One that runs out of steps may have up to 50 meV left. The size correction (after Kumagai and Oba) uses a static permittivity of 12.3.", "An electron that might trap itself beside it wasn't sought. Only the nearest neighbours are listed, so longer bonds may be left out."], "structure": {"cell": {"a": 3.885, "c": 5.493}, "sites": [["Ge", "1a", 0, 0, 0], ["Si", "1c", 0.5, 0.5, 0.5], ["Si", "2g", 0, 0.5, 0.2549]], "relaxed_in": "r²SCAN", "starting_structure": "an ordered model of a disordered alloy, made by putting other elements into a structure from the Materials Project or the Crystallography Open Database and relaxing it with the learned potential PET-OMat"}, "values": {"host_band_gap_eV": 0.93, "stable_charges": [0], "transition_levels": []}, "ground_state": {"method": "r²SCAN", "program": "our DFT code", "energy_above_hull_meV_per_atom": 8, "magnetic_order": "none"}, "notes_on_the_results": {"notes": ["VASP then relaxed the perfect cell and one of the defect's structures in HSE06, on the same lattice. The perfect cell's atoms hardly moved. The valence-band top is the perfect cell's highest level, moved by r²SCAN's step from its k-point to the true top, and the gap of 0.9 eV is HSE06's by our DFT code.", "With r²SCAN, VASP also relaxed the states that are stable or nearly so in a larger supercell, of 96 atoms whose images lie 13.5 Å apart, and corrected them likewise. That changed their energies by −0.04 eV at 0. HSE06 wasn't run in that cell, and its energies at those charges are given the same changes.", "The defect is neutral at every Fermi level, with no level found in the gap. No positive state was found to be stable in the gap. No negative state was found to be stable in the gap.", "Counting from the valence-band top, the study from r²SCAN's energies, in the same gap, has no level in the gap.", "At a charge of 0, it has 4 Si at 2.01 Å, where Ge had 4 Si at 2.39 Å.", "The defect's own relaxation in HSE06 gained 0.01 eV at 0.", "The remaining notes are on the crystal's structure and ground state.", "At its size, the gap in r²SCAN is typically 20 to 40% too narrow, by our tests, and can be under half the real one."]}, "run_times": {"this_property": ["Our DFT code, r²SCAN single point (4 atoms, 108 k-points): 3 s on 4 vCPUs (AMD EPYC).", "Our DFT code, HSE06 single point with band energies (4 atoms, 245 k-points, bands at 4 k-points): 32 s on 16 vCPUs (AMD EPYC).", "Our DFT code, r²SCAN single point with band energies (4 atoms, 216 k-points, bands at 4 k-points): 5 s on 4 vCPUs (AMD EPYC).", "Our DFT code, r²SCAN DFPT Γ-point phonons, permittivity and Born charges with their ground state (4 atoms, 256 k-points, 1,372-point k-mesh for the density and further k-points of its own for the field's response): 28 s on 4 vCPUs (AMD EPYC).", "pydefect, finite-size charge corrections, 11 runs: 2 s each on 4 vCPUs (AMD EPYC), summing to 22 s.", "Its runs, timed or not, include those on the perfect crystal, and the semilocal search for the defect's structures."]}}